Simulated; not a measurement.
{"formula": "LiBeB14", "space_group": "Imma", "property": "optical response and colour of a metal", "method": {"name": "r²SCAN", "program": "dft", "known_error": "In our tests on 21 metals, its reflectance near 633 nm missed the measured one by 4 percentage points in the median, but by 19 to 28 in copper, TiN and AuAl₂, and in an earlier test by 38 in VN."}, "notes": ["The spectrum is that of independent particles, without local fields or spin–orbit coupling. The free electrons' damping isn't calculated, but taken as 0.1 eV. The transitions between bands are smeared by 0.1 eV, and their lifetimes, which would smooth peaks and dips, are left out.", "A reflectance is a flat surface's at normal incidence, and the colour is that of its mirror reflection in daylight. They and ε are means over polarisations. The film is free-standing and has that mean ε, and the sunlight is AM1.5G. The sphere is far smaller than the wavelength, and a value for a range is a mean over photon energy. The dip is the lowest clear local minimum from 390 to 750 nm, and its place is only rough.", "The lowest plasmon is taken as the first energy at which ε₁ rises through zero with an ε₂ under 2, or under 5 if that zero is sharp."], "values": {"unscreened_plasma_energy_of_free_electrons_eV": 2.33, "least_unscreened_plasma_energy_over_polarisations_eV": 1.85, "polarisation_of_plasmon_and_onset": "along a", "lowest_plasmon_eV": null, "interband_onset_eV": null, "reflectance_percent": {"450 nm": 21, "550 nm": 15, "633 nm": 15, "650 nm": 16}, "permittivity_at_633_nm": {"ε1": 2.9, "ε2": 2.8}, "dip_in_reflectance": {"wavelength_nm": 590, "reflectance_percent": 14}, "interband_ε2": {"0.5 eV": 28, "0.75 eV": 14, "1 eV": 9.5, "1.25 eV": 7.4, "1.5 eV": 5.4, "2 eV": 2.4, "3 eV": 1.7, "5 eV": 7.4}, "colour_CIELAB": {"L*": 46, "a*": 3, "b*": -11, "C*": 12}, "sunlight_absorbed_by_an_opaque_piece_percent": 69, "daylight_through_a_10_nm_film_percent": 81, "width_of_hyperbolic_range_eV": 0.0, "absorption_of_a_small_sphere_in_water_um2_per_um3": {"400 to 700 nm": 6.1, "700 to 1350 nm": 15}, "mean_interband_ε2_from_800_to_2500_nm": 11}, "structure": {"cell": {"a": 5.722, "b": 10.193, "c": 8.091}, "sites": [["Li", "4e", 0, 0.25, 0.6491], ["Be", "4c", 0.25, 0.25, 0.25], ["B", "8h", 0, 0.0887, 0.1688], ["B", "8h", 0, 0.161, 0.3723], ["B", "8h", 0, 0.1674, 0.9674], ["B", "16j", 0.1608, 0.0627, 0.8362], ["B", "16j", 0.2488, 0.0812, 0.4551]], "relaxed_in": "r²SCAN", "starting_structure": "a calculated one from the Alexandria database"}, "ground_state": {"method": "r²SCAN", "program": "dft", "energy_above_hull_meV_per_atom": 7, "magnetic_order": "none"}, "notes_on_the_results": {"notes": ["The free electrons' plasma energy is 2.33 eV (2.8 along a, 2.2 along b and 1.9 along c). The plasmon is given for light polarised along a, where the crystal conducts best. That polarisation's ε₁ first rises through zero at 1.00 eV, but with an ε₂ of 11 that is too damped to count as a plasmon. That polarisation has no plasmon up to 21 eV.", "Up to 8 eV, the mean ε₂ of the transitions between bands has a local peak of 14 at 6.7 eV. For light polarised along a, the ε₂ of the transitions between bands is already over 1 at 0.3 eV, the lowest energy that is looked at, so no onset is given.", "At 633 nm, by axis, ε is 2.0 + 3.3i along a, 2.9 + 1.1i along b and 3.7 + 3.9i along c. Depending on the polarisation, it reflects 17% along a, 8% along b and 20% along c, a contrast of 12 points.", "Between 0.5 and 5 eV, a small sphere of it in water absorbs with its most prominent peak at 1.45 eV, where its cross-section for each volume is 21 μm² per μm³ and ε is −1.8 + 3.8i for the polarisation that absorbs most. The sphere's plasmon needs ε₁ near −3.5 and a small ε₂.", "From 0.58 eV to 1.62 eV, ε₁ is negative for one polarisation and positive for another, and that is the widest of several such stretches. But to count as hyperbolic it has to be larger in size than ε₂ in both, and no such range is 0.05 eV wide. Within that stretch it comes nearest at 0.72 eV, where ε is −14 + 16i along a, −12 + 21i along b and 7.5 + 8.7i along c.", "The remaining notes are on the crystal's structure and ground state.", "The ground state's Fermi level lies about 0.6 eV below a gap of about 1.6 eV, with 2 holes between them for every 32 atoms."]}, "run_times": {"this_property": ["r²SCAN single point with independent-particle optics (32 atoms, 288 k-points, 144-point k-mesh for the optics, 137 bands, k·p interpolation between the k-points): 32 s on 16 vCPUs (Intel Xeon)."]}}